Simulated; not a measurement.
{"property": "XPS core-level shifts at a defect", "host": "β-Ga₂O₃", "formula": "Ga2O3", "space_group": "C2/m", "defect": "W on a site of Ga", "symbol": "W_Ga(+3)", "charge": 3, "series": ["Core-level shifts of the host's atoms around a guest on a site of Ga in β-Ga₂O₃"], "method": "Every value is calculated by DFT, and not measured, in the plane-wave PAW program VASP 6.6.1. The cell has 170 sites, on a lattice from r²SCAN in our DFT code, with one mean-value k-point, a cutoff of 410 eV, a finer grid for the density than usual and the PAW files Ga_d_GW, O and W_sv. The start is the lowest state of this charge in an earlier search of many sites, shapes and spins, in r²SCAN and HSE06. Its relaxation is in the meta-GGA r²SCAN, as a closed shell. That state's bonds, charges and core levels are used to choose at most three atoms, within 5.5 Å of the defect. On that structure, r²SCAN, the screened hybrid HSE06 and the GGA PBEsol give each one's binding energy as the difference of two total energies (ΔSCF), without and with a whole core hole. Its electron leaves the cell, the valence electrons relax, and the atoms and the other core electrons are held. The hole has no spin, and there is no spin–orbit coupling. Such an energy holds a constant of the PAW file, so only its shift is given, from a reference in the same supercell. Our own code aligns each cell with the perfect one by its far atoms' core levels, and takes out the potential of a charged defect's images, as Kumagai and Oba's point charges (Phys. Rev. B 89, 195205) in the crystal's calculated static permittivity. Bader charges are from critic2, with the smooth valence density summed in the whole density's basins, so they can differ from all-electron ones. The warm-ups start from neutral atoms' density, which in a charged cell draws a harmless warning from VASP's mixer (BRMIX).", "definitions": "A positive shift is to a higher binding energy. It's that between two peaks of one sample, with one Fermi level, in the limit of few defects. A defect that moves the Fermi level also moves all the peaks together, which isn't counted. A charged defect's own potential is counted, with no screening by free carriers or by a nearby defect of the other sign. The initial-state part is from the Kohn–Sham core level in the ground state, and the screening part is the rest, which is negative where the electrons screen the hole better than at the reference. The final state is the one that an SCF with a closed shell reached, and there are no satellites, widths or intensities. Few atoms lie beside a dilute defect, so a shift doesn't show that its peak could be seen. A small v is a vacancy.", "lab_check": "This method missed its lab check, whose mark was a mean miss of 25%. On 36 shifts of a host's atom with one or two known bonds changed, r²SCAN's mean miss was 0.63 eV, or 56% of the measured shifts' mean size (59% in HSE06 and 52% in PBEsol). Of the 34 that were measured at 0.3 eV or more, it gave 33 the right sign and 1 almost no shift, but it gave the smaller shift of Si–H in silicon the wrong sign. All are lines of O, C, Si, Ge or As, so no metal's line was checked, and none was measured at a lone defect in a bulk crystal. They are of the same bond at a surface, at an interface or in a film, where its strain, screening and charge differ. Our shift was too large in 13 of the 14 where our defect was charged (mostly O–H), and too small in 15 of the 22 where it was neutral. On 6 shifts between two forms of a guest, mostly in heavily doped or implanted samples, r²SCAN's mean miss was 2.55 eV (89%), with every sign right. Most of that miss is from two shifts in SiO₂ between forms of opposite charge, which it made about 2.5 times too large.", "known_error": "In our tests in r²SCAN, a cell about twice as large moved 35 shifts at 16 charged defects by a mean 0.02 eV (1.5% of their mean size) and at most 0.08, and 12 shifts at 6 neutral ones by a mean 0.04 eV (6%) and at most 0.15, at a deep defect in silicon. A cutoff of 600 eV with harder PAW files for the light elements moved 20 shifts by a mean 0.01 eV (0.7%). Like atoms' core levels in the perfect cells differ by up to 0.04 eV, and mostly by under 0.01, so a shift of under 0.1 eV means little. Searching 47 defects again, with three times the random moves, found a state that was over 0.1 eV lower at 5 of their 154 stable charges (3%), all in oxides.", "notes": ["W's own line isn't given, as this defect is the reference for W's other forms in this crystal."], "lines": [{"line": "O 1s", "atom": "O5", "which": "the O whose bonds the defect changes most, or one of several such, which is on or near a site of its own, 1.9 Å from the nearest part of the defect", "neighbours_in_r²SCAN": "1 W at 1.94 Å and 3 Ga at 1.95 to 2.26 Å", "Bader_charge_in_r²SCAN_e": -1.24, "against": "the line of O on the same kind of site in the perfect crystal", "shift_eV": {"r²SCAN": 1.56, "HSE06": 1.65, "PBEsol": 1.44}, "shift_from_the_mean_line_of_all_its_sites_eV": {"r²SCAN": 1.67, "HSE06": 1.75, "PBEsol": 1.55}, "agreement_between_methods": "The three methods agree on the sign. They span 0.21 eV, or 14% of their mean size.", "parts_in_r²SCAN_eV": {"initial_state": 1.83, "screening": -0.27}, "alignment_and_images_included_in_r²SCAN_eV": 0.92, "reference_sites_in_r²SCAN": [{"is_this_atom's": true, "share": 0.33, "neighbours": "4 Ga at 1.87 to 2.08 Å", "Bader_charge_e": -1.31, "shift_from_the_mean_eV": 0.1}, {"share": 0.33, "neighbours": "3 Ga at 1.84 to 1.94 Å", "Bader_charge_e": -1.3, "shift_from_the_mean_eV": 0.12}, {"share": 0.33, "neighbours": "3 Ga at 1.84 to 1.94 Å", "Bader_charge_e": -1.3, "shift_from_the_mean_eV": -0.22}]}, {"line": "Ga 2p", "atom": "Ga9", "which": "the Ga whose bonds the defect changes most, or one of several such, which is on or near a site of its own, 3.2 Å from the nearest part of the defect", "neighbours_in_r²SCAN": "6 O at 1.89 to 2.24 Å", "Bader_charge_in_r²SCAN_e": 1.99, "against": "the line of Ga on the same kind of site in the perfect crystal", "shift_eV": {"r²SCAN": 1.4, "HSE06": 1.43, "PBEsol": 1.35}, "shift_from_the_mean_line_of_all_its_sites_eV": {"r²SCAN": 1.36, "HSE06": 1.39, "PBEsol": 1.28}, "agreement_between_methods": "The three methods agree on the sign. They span 0.08 eV, or 6% of their mean size.", "parts_in_r²SCAN_eV": {"initial_state": 1.47, "screening": -0.07}, "alignment_and_images_included_in_r²SCAN_eV": 0.89, "reference_sites_in_r²SCAN": [{"share": 0.5, "neighbours": "4 O at 1.84 to 1.87 Å", "Bader_charge_e": 1.91, "shift_from_the_mean_eV": 0.04}, {"is_this_atom's": true, "share": 0.5, "neighbours": "6 O at 1.94 to 2.08 Å", "Bader_charge_e": 2.0, "shift_from_the_mean_eV": -0.04}]}, {"line": "O 1s", "atom": "O2", "which": "of the O at and around the defect, the one with the largest initial-state shift, which is on or near a site of its own, 1.9 Å from the nearest part of the defect", "neighbours_in_r²SCAN": "1 W at 1.86 Å and 2 Ga at 1.94 to 2.19 Å", "Bader_charge_in_r²SCAN_e": -1.15, "against": "the line of O on the same kind of site in the perfect crystal", "shift_eV": {"r²SCAN": 2.21, "HSE06": 2.32, "PBEsol": 2.07}, "shift_from_the_mean_line_of_all_its_sites_eV": {"r²SCAN": 1.99, "HSE06": 2.09, "PBEsol": 1.85}, "agreement_between_methods": "The three methods agree on the sign. They span 0.25 eV, or 11% of their mean size.", "parts_in_r²SCAN_eV": {"initial_state": 2.72, "screening": -0.51}, "alignment_and_images_included_in_r²SCAN_eV": 0.92, "reference_sites_in_r²SCAN": [{"share": 0.33, "neighbours": "4 Ga at 1.87 to 2.08 Å", "Bader_charge_e": -1.31, "shift_from_the_mean_eV": 0.1}, {"share": 0.33, "neighbours": "3 Ga at 1.84 to 1.94 Å", "Bader_charge_e": -1.3, "shift_from_the_mean_eV": 0.12}, {"is_this_atom's": true, "share": 0.33, "neighbours": "3 Ga at 1.84 to 1.94 Å", "Bader_charge_e": -1.3, "shift_from_the_mean_eV": -0.22}]}], "structure_in_r²SCAN": {"shape": "One W lies on a 6-fold site of Ga, with 6 O at 1.86 to 2.02 Å. The site of Ga that holds W is of kind 2 of 2, which has 6 O at 1.94 to 2.07 Å in the perfect crystal.", "largest_force_eV_per_Å": 0.04, "triplet_above_the_closed_shell_at_this_structure_and_k_point_eV": 2.69, "nearest_and_most_shifted_atoms": {"columns": "atom, x, y and z (Å from the defect's middle), Bader charge (e), and initial-state shift (eV; Ga 2p and O 1s) from its own site in the perfect crystal, or for one of the defect's own atoms from its reference", "rows": ["W1 0.000 0.000 0.000 +3.10 –", "O2 0.269 -1.418 -1.167 -1.15 +2.72", "O3 0.267 1.424 -1.163 -1.15 +2.68", "O4 -1.906 0.003 -0.277 -1.20 +2.36", "O5 1.849 0.007 0.594 -1.24 +1.83", "O6 -0.219 -1.404 1.422 -1.26 +1.75", "O7 -0.224 1.420 1.419 -1.27 +1.73", "Ga8 -0.045 3.189 0.101 +1.99 +1.45", "Ga9 -0.032 -3.191 0.088 +1.99 +1.47", "Ga10 1.753 1.575 2.194 +2.00 +1.26", "Ga11 1.755 -1.583 2.202 +1.99 +1.27", "O12 -1.148 0.001 -3.159 -1.28 +1.14", "Ga13 3.340 0.000 -0.659 +1.91 +1.05", "Ga14 -0.164 1.533 -3.054 +1.93 +1.35", "Ga15 -2.987 -1.566 -0.583 +1.92 +1.27", "Ga16 -0.166 -1.531 -3.057 +1.93 +1.35"]}, "primitive_cell_Å": ["0.0000 3.0398 0.0000", "-1.3888 0.0000 5.6410", "6.1283 -1.5199 0.0022"], "supercell_matrix": [[-2, -2, -1], [-4, 1, 0], [1, -1, -2]], "nearest_image_Å": 12.6}, "run_times": ["r²SCAN relaxation in VASP, with core levels and a triplet's single point (170 atoms): 2,061 s on 16 vCPUs (Intel Xeon).", "r²SCAN relaxation of the perfect cell in VASP, with core levels (170 atoms): 1,010 s on 16 vCPUs (AMD EPYC).", "r²SCAN single point in VASP, and its Bader charges in critic2, 2 runs (170 atoms): 614 to 874 s each on 16 vCPUs (AMD EPYC).", "r²SCAN single points without a core hole and with each, in VASP, from a semilocal warm-up, 3 runs (170 atoms): 1,286 to 2,180 s each on 16 vCPUs (AMD EPYC).", "HSE06 single point without a core hole, in VASP, from a semilocal warm-up, 2 runs (170 atoms): 2,408 to 2,860 s each on 16 vCPUs (AMD EPYC, Intel Xeon).", "HSE06 single point with a core hole, in VASP, from a semilocal warm-up, 8 runs (170 atoms): 2,048 to 3,726 s each on 16 vCPUs (AMD EPYC, Intel Xeon).", "PBEsol single points without a core hole and with each, in VASP, from a semilocal warm-up, 3 runs (170 atoms): 679 to 1,530 s each on 16 vCPUs (AMD EPYC).", "PBEsol single point without a core hole, in VASP, from a semilocal warm-up (170 atoms): 371 s on 16 vCPUs (AMD EPYC)."]}